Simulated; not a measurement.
{"series": "infrared bands: on β-Si₃N₄(0001) with 6.0 NH₂ and 6.0 NH per nm²: HfL₄ binds at N–H and loses L as HL", "what_changes": "the ligand L", "about": "These values are gathered from the members' own records, and the series may have further members that aren't given here. A pair of members is compared in the methods that have both. The methods disagree on it if two put it in opposite orders, each by more than any stated margin, and it's otherwise too close to tell if one is within that margin. Signs are counted likewise. A percentage is null where the mean size is within the margin. Agreement between methods doesn't show that they're right.", "quantities": [{"quantity": "the harmonic wavenumber of the mean N–H stretch of NH₂ on A, after the step, in cm⁻¹", "methods_and_checks": ["Plane-wave PAW DFT on slabs in VASP 6.6.1, with each method's force constants at its own minimum, for the atoms around the named group alone. In the quantity's name, M stands for an added group's central atom, A for one of the face's own atoms other than C, N, O or a chalcogen, and Hal for a halogen. A mean is over r²SCAN+rVV10's modes of that motion, by our code's assignment, whatever their phase or intensity, so neither it nor a highest mode need be where a member's band peaks. The other methods' modes are matched to those. Anharmonicity, which these values lack, lowers a stretch of H by about 4%, or more if it's hydrogen-bonded. Against 27 measured bands of groups on oxides and nitrides, mostly as powders or films, r²SCAN+rVV10's wavenumbers (with anharmonicity for stretches of H, and otherwise harmonic) are a median 1.5% off, or 27 cm⁻¹, with 11 too high. 25 are within 6%, and the worst is 9% off. Of 24 differences of 20 cm⁻¹ or more between like bands, 19 have the right sign, and their median error is 60%. 2 more measured bands couldn't be matched with a calculated one. 1 hadn't finished, and couldn't turn the verdict. That missed our marks, which were a median of 2.5%, nine in ten within 6%, four signs in five, and differences to 50%."], "members": [{"member": "Br", "note": "Here it's the mean N–H stretch of NH₂ on Si.", "r²SCAN+rVV10": 3543.0, "rev-vdW-DF2": 3438.0, "PBEsol": 3459.0}, {"member": "Cl", "note": "Here it's the mean N–H stretch of NH₂ on Si.", "r²SCAN+rVV10": 3595.0, "rev-vdW-DF2": 3482.0, "PBEsol": 3501.0}, {"member": "I", "note": "Here it's the mean N–H stretch of NH₂ on Si.", "r²SCAN+rVV10": 3543.0, "rev-vdW-DF2": 3439.0, "PBEsol": 3460.0}, {"member": "NEtMe", "note": "Here it's the mean N–H stretch of NH₂ on Si.", "r²SCAN+rVV10": 3524.0, "rev-vdW-DF2": 3414.0, "PBEsol": 3437.0}, {"member": "NMe₂", "note": "Here it's the mean N–H stretch of NH₂ on Si.", "r²SCAN+rVV10": 3527.0, "rev-vdW-DF2": 3419.0, "PBEsol": 3439.0}], "agreement": {"margin": 10.0, "all methods": {"on_each_member's_sign": {"agree": 5, "disagree": 0}, "on_each_pair's_order": {"agree": 8, "disagree": 0, "too_close_to_tell": 2}}, "rev-vdW-DF2 against r²SCAN+rVV10": {"on_each_member's_sign": {"agree": 5, "disagree": 0}, "on_each_pair's_order": {"agree": 8, "disagree": 0, "too_close_to_tell": 2}, "mean_difference": -108.0, "mean_absolute_difference_as_percent_of_the_mean_size": 3.0, "mean_absolute_difference_in_changes_between_members_as_percent_of_their_mean_size": 14.6}, "PBEsol against r²SCAN+rVV10": {"on_each_member's_sign": {"agree": 5, "disagree": 0}, "on_each_pair's_order": {"agree": 8, "disagree": 0, "too_close_to_tell": 2}, "mean_difference": -87.2, "mean_absolute_difference_as_percent_of_the_mean_size": 2.5, "mean_absolute_difference_in_changes_between_members_as_percent_of_their_mean_size": 16.5}}}, {"quantity": "the harmonic wavenumber of the mean N–H stretch of NH on two A, after the step, in cm⁻¹", "methods_and_checks": ["Plane-wave PAW DFT on slabs in VASP 6.6.1, with each method's force constants at its own minimum, for the atoms around the named group alone. In the quantity's name, M stands for an added group's central atom, A for one of the face's own atoms other than C, N, O or a chalcogen, and Hal for a halogen. A mean is over r²SCAN+rVV10's modes of that motion, by our code's assignment, whatever their phase or intensity, so neither it nor a highest mode need be where a member's band peaks. The other methods' modes are matched to those. Anharmonicity, which these values lack, lowers a stretch of H by about 4%, or more if it's hydrogen-bonded. Against 27 measured bands of groups on oxides and nitrides, mostly as powders or films, r²SCAN+rVV10's wavenumbers (with anharmonicity for stretches of H, and otherwise harmonic) are a median 1.5% off, or 27 cm⁻¹, with 11 too high. 25 are within 6%, and the worst is 9% off. Of 24 differences of 20 cm⁻¹ or more between like bands, 19 have the right sign, and their median error is 60%. 2 more measured bands couldn't be matched with a calculated one. 1 hadn't finished, and couldn't turn the verdict. That missed our marks, which were a median of 2.5%, nine in ten within 6%, four signs in five, and differences to 50%."], "members": [{"member": "Br", "note": "Here it's the mean N–H stretch of NH on two Si.", "r²SCAN+rVV10": 3519.0, "rev-vdW-DF2": 3410.0, "PBEsol": 3416.0}, {"member": "Cl", "note": "Here it's the mean N–H stretch of NH on two Si.", "r²SCAN+rVV10": 3521.0, "rev-vdW-DF2": 3412.0, "PBEsol": 3411.0}, {"member": "I", "note": "Here it's the mean N–H stretch of NH on two Si.", "r²SCAN+rVV10": 3519.0, "rev-vdW-DF2": 3411.0, "PBEsol": 3422.0}, {"member": "OMe (monomer)", "note": "Here it's the mean N–H stretch of NH on two Si.", "r²SCAN+rVV10": 3510.0, "rev-vdW-DF2": 3402.0, "PBEsol": 3390.0}], "agreement": {"margin": 10.0, "all methods": {"on_each_member's_sign": {"agree": 4, "disagree": 0}, "on_each_pair's_order": {"agree": 0, "disagree": 0, "too_close_to_tell": 6}}, "rev-vdW-DF2 against r²SCAN+rVV10": {"on_each_member's_sign": {"agree": 4, "disagree": 0}, "on_each_pair's_order": {"agree": 0, "disagree": 0, "too_close_to_tell": 6}, "mean_difference": -108.0, "mean_absolute_difference_as_percent_of_the_mean_size": 3.1, "mean_absolute_difference_in_changes_between_members_as_percent_of_their_mean_size": null}, "PBEsol against r²SCAN+rVV10": {"on_each_member's_sign": {"agree": 4, "disagree": 0}, "on_each_pair's_order": {"agree": 1, "disagree": 0, "too_close_to_tell": 5}, "mean_difference": -108.0, "mean_absolute_difference_as_percent_of_the_mean_size": 3.1, "mean_absolute_difference_in_changes_between_members_as_percent_of_their_mean_size": null}}}, {"quantity": "the harmonic wavenumber of the mean N–H stretch of hydrogen-bonded NH on two A, after the step, in cm⁻¹", "methods_and_checks": ["Plane-wave PAW DFT on slabs in VASP 6.6.1, with each method's force constants at its own minimum, for the atoms around the named group alone. In the quantity's name, M stands for an added group's central atom, A for one of the face's own atoms other than C, N, O or a chalcogen, and Hal for a halogen. A mean is over r²SCAN+rVV10's modes of that motion, by our code's assignment, whatever their phase or intensity, so neither it nor a highest mode need be where a member's band peaks. The other methods' modes are matched to those. Anharmonicity, which these values lack, lowers a stretch of H by about 4%, or more if it's hydrogen-bonded. Against 27 measured bands of groups on oxides and nitrides, mostly as powders or films, r²SCAN+rVV10's wavenumbers (with anharmonicity for stretches of H, and otherwise harmonic) are a median 1.5% off, or 27 cm⁻¹, with 11 too high. 25 are within 6%, and the worst is 9% off. Of 24 differences of 20 cm⁻¹ or more between like bands, 19 have the right sign, and their median error is 60%. 2 more measured bands couldn't be matched with a calculated one. 1 hadn't finished, and couldn't turn the verdict. That missed our marks, which were a median of 2.5%, nine in ten within 6%, four signs in five, and differences to 50%."], "members": [{"member": "Br", "note": "Here it's the mean N–H stretch of hydrogen-bonded NH on two Si.", "r²SCAN+rVV10": 3105.0, "rev-vdW-DF2": 2968.0, "PBEsol": 2803.0}, {"member": "I", "note": "Here it's the mean N–H stretch of hydrogen-bonded NH on two Si.", "r²SCAN+rVV10": 3105.0, "rev-vdW-DF2": 2959.0, "PBEsol": 2779.0}], "agreement": {"margin": 10.0, "all methods": {"on_each_member's_sign": {"agree": 2, "disagree": 0}, "on_each_pair's_order": {"agree": 0, "disagree": 0, "too_close_to_tell": 1}}, "rev-vdW-DF2 against r²SCAN+rVV10": {"on_each_member's_sign": {"agree": 2, "disagree": 0}, "on_each_pair's_order": {"agree": 0, "disagree": 0, "too_close_to_tell": 1}, "mean_difference": -142.0, "mean_absolute_difference_as_percent_of_the_mean_size": 4.6, "mean_absolute_difference_in_changes_between_members_as_percent_of_their_mean_size": null}, "PBEsol against r²SCAN+rVV10": {"on_each_member's_sign": {"agree": 2, "disagree": 0}, "on_each_pair's_order": {"agree": 0, "disagree": 0, "too_close_to_tell": 1}, "mean_difference": -314.0, "mean_absolute_difference_as_percent_of_the_mean_size": 10.1, "mean_absolute_difference_in_changes_between_members_as_percent_of_their_mean_size": null}}}, {"quantity": "the harmonic wavenumber of the mean scissor of NH₂ on A and M, after the step, in cm⁻¹", "methods_and_checks": ["Plane-wave PAW DFT on slabs in VASP 6.6.1, with each method's force constants at its own minimum, for the atoms around the named group alone. In the quantity's name, M stands for an added group's central atom, A for one of the face's own atoms other than C, N, O or a chalcogen, and Hal for a halogen. A mean is over r²SCAN+rVV10's modes of that motion, by our code's assignment, whatever their phase or intensity, so neither it nor a highest mode need be where a member's band peaks. The other methods' modes are matched to those. Anharmonicity, which these values lack, lowers a stretch of H by about 4%, or more if it's hydrogen-bonded. Against 27 measured bands of groups on oxides and nitrides, mostly as powders or films, r²SCAN+rVV10's wavenumbers (with anharmonicity for stretches of H, and otherwise harmonic) are a median 1.5% off, or 27 cm⁻¹, with 11 too high. 25 are within 6%, and the worst is 9% off. Of 24 differences of 20 cm⁻¹ or more between like bands, 19 have the right sign, and their median error is 60%. 2 more measured bands couldn't be matched with a calculated one. 1 hadn't finished, and couldn't turn the verdict. That missed our marks, which were a median of 2.5%, nine in ten within 6%, four signs in five, and differences to 50%."], "members": [{"member": "Br", "note": "Here it's the mean scissor of NH₂ on Hf and Si.", "r²SCAN+rVV10": 1551.0, "rev-vdW-DF2": 1502.0, "PBEsol": 1474.0}, {"member": "Cl", "note": "Here it's the mean scissor of NH₂ on Hf and Si.", "r²SCAN+rVV10": 1559.0, "rev-vdW-DF2": 1514.0, "PBEsol": 1485.0}, {"member": "I", "note": "Here it's the mean scissor of NH₂ on Hf and Si.", "r²SCAN+rVV10": 1544.0, "rev-vdW-DF2": 1497.0, "PBEsol": 1465.0}, {"member": "NEtMe", "note": "Here it's the mean scissor of NH₂ on Hf and Si.", "r²SCAN+rVV10": 1573.0, "rev-vdW-DF2": 1531.0, "PBEsol": 1505.0}, {"member": "NMe₂", "note": "Here it's the mean scissor of NH₂ on Hf and Si.", "r²SCAN+rVV10": 1575.0, "rev-vdW-DF2": 1533.0, "PBEsol": 1507.0}, {"member": "OMe (monomer)", "note": "Here it's the mean scissor of NH₂ on Hf and Si.", "r²SCAN+rVV10": 1562.0, "rev-vdW-DF2": 1516.0, "PBEsol": 1489.0}], "agreement": {"margin": 10.0, "all methods": {"on_each_member's_sign": {"agree": 6, "disagree": 0}, "on_each_pair's_order": {"agree": 11, "disagree": 0, "too_close_to_tell": 4}}, "rev-vdW-DF2 against r²SCAN+rVV10": {"on_each_member's_sign": {"agree": 6, "disagree": 0}, "on_each_pair's_order": {"agree": 11, "disagree": 0, "too_close_to_tell": 4}, "mean_difference": -45.2, "mean_absolute_difference_as_percent_of_the_mean_size": 2.9, "mean_absolute_difference_in_changes_between_members_as_percent_of_their_mean_size": 22.8}, "PBEsol against r²SCAN+rVV10": {"on_each_member's_sign": {"agree": 6, "disagree": 0}, "on_each_pair's_order": {"agree": 11, "disagree": 0, "too_close_to_tell": 4}, "mean_difference": -73.2, "mean_absolute_difference_as_percent_of_the_mean_size": 4.7, "mean_absolute_difference_in_changes_between_members_as_percent_of_their_mean_size": 37.1}}}, {"quantity": "the harmonic wavenumber of the highest heavy-atom stretch of NH₂ on A and M, after the step, in cm⁻¹", "methods_and_checks": ["Plane-wave PAW DFT on slabs in VASP 6.6.1, with each method's force constants at its own minimum, for the atoms around the named group alone. In the quantity's name, M stands for an added group's central atom, A for one of the face's own atoms other than C, N, O or a chalcogen, and Hal for a halogen. A mean is over r²SCAN+rVV10's modes of that motion, by our code's assignment, whatever their phase or intensity, so neither it nor a highest mode need be where a member's band peaks. The other methods' modes are matched to those. Anharmonicity, which these values lack, lowers a stretch of H by about 4%, or more if it's hydrogen-bonded. Against 27 measured bands of groups on oxides and nitrides, mostly as powders or films, r²SCAN+rVV10's wavenumbers (with anharmonicity for stretches of H, and otherwise harmonic) are a median 1.5% off, or 27 cm⁻¹, with 11 too high. 25 are within 6%, and the worst is 9% off. Of 24 differences of 20 cm⁻¹ or more between like bands, 19 have the right sign, and their median error is 60%. 2 more measured bands couldn't be matched with a calculated one. 1 hadn't finished, and couldn't turn the verdict. That missed our marks, which were a median of 2.5%, nine in ten within 6%, four signs in five, and differences to 50%."], "members": [{"member": "Br", "note": "Here it's the highest heavy-atom stretch of NH₂ on Hf and Si.", "r²SCAN+rVV10": 840.0, "rev-vdW-DF2": 812.0, "PBEsol": 820.0}, {"member": "Cl", "note": "Here it's the highest heavy-atom stretch of NH₂ on Hf and Si.", "r²SCAN+rVV10": 841.0, "rev-vdW-DF2": 816.0, "PBEsol": 823.0}, {"member": "NEtMe", "note": "Here it's the highest heavy-atom stretch of NH₂ on Hf and Si.", "r²SCAN+rVV10": 797.0, "rev-vdW-DF2": 770.0, "PBEsol": 778.0}, {"member": "NMe₂", "note": "Here it's the highest heavy-atom stretch of NH₂ on Hf and Si.", "r²SCAN+rVV10": 792.0, "rev-vdW-DF2": 766.0, "PBEsol": 775.0}, {"member": "OMe (monomer)", "note": "Here it's the highest heavy-atom stretch of NH₂ on Hf and Si.", "r²SCAN+rVV10": 838.0, "rev-vdW-DF2": 813.0, "PBEsol": 819.0}], "agreement": {"margin": 10.0, "all methods": {"on_each_member's_sign": {"agree": 5, "disagree": 0}, "on_each_pair's_order": {"agree": 6, "disagree": 0, "too_close_to_tell": 4}}, "rev-vdW-DF2 against r²SCAN+rVV10": {"on_each_member's_sign": {"agree": 5, "disagree": 0}, "on_each_pair's_order": {"agree": 6, "disagree": 0, "too_close_to_tell": 4}, "mean_difference": -26.2, "mean_absolute_difference_as_percent_of_the_mean_size": 3.2, "mean_absolute_difference_in_changes_between_members_as_percent_of_their_mean_size": 5.7}, "PBEsol against r²SCAN+rVV10": {"on_each_member's_sign": {"agree": 5, "disagree": 0}, "on_each_pair's_order": {"agree": 6, "disagree": 0, "too_close_to_tell": 4}, "mean_difference": -18.6, "mean_absolute_difference_as_percent_of_the_mean_size": 2.3, "mean_absolute_difference_in_changes_between_members_as_percent_of_their_mean_size": 5.0}}}, {"quantity": "the harmonic wavenumber of the highest heavy-atom stretch of N on two A and M, after the step, in cm⁻¹", "methods_and_checks": ["Plane-wave PAW DFT on slabs in VASP 6.6.1, with each method's force constants at its own minimum, for the atoms around the named group alone. In the quantity's name, M stands for an added group's central atom, A for one of the face's own atoms other than C, N, O or a chalcogen, and Hal for a halogen. A mean is over r²SCAN+rVV10's modes of that motion, by our code's assignment, whatever their phase or intensity, so neither it nor a highest mode need be where a member's band peaks. The other methods' modes are matched to those. Anharmonicity, which these values lack, lowers a stretch of H by about 4%, or more if it's hydrogen-bonded. Against 27 measured bands of groups on oxides and nitrides, mostly as powders or films, r²SCAN+rVV10's wavenumbers (with anharmonicity for stretches of H, and otherwise harmonic) are a median 1.5% off, or 27 cm⁻¹, with 11 too high. 25 are within 6%, and the worst is 9% off. Of 24 differences of 20 cm⁻¹ or more between like bands, 19 have the right sign, and their median error is 60%. 2 more measured bands couldn't be matched with a calculated one. 1 hadn't finished, and couldn't turn the verdict. That missed our marks, which were a median of 2.5%, nine in ten within 6%, four signs in five, and differences to 50%."], "members": [{"member": "Br", "note": "Here it's the highest heavy-atom stretch of N on Hf and two Si.", "r²SCAN+rVV10": 1049.0, "rev-vdW-DF2": 1020.0, "PBEsol": 1036.0}, {"member": "Cl", "note": "Here it's the highest heavy-atom stretch of N on Hf and two Si.", "r²SCAN+rVV10": 1045.0, "rev-vdW-DF2": 1014.0, "PBEsol": 1031.0}, {"member": "OMe (monomer)", "note": "Here it's the highest heavy-atom stretch of N on Hf and two Si.", "r²SCAN+rVV10": 1081.0, "rev-vdW-DF2": 1051.0, "PBEsol": 1066.0}], "agreement": {"margin": 10.0, "all methods": {"on_each_member's_sign": {"agree": 3, "disagree": 0}, "on_each_pair's_order": {"agree": 2, "disagree": 0, "too_close_to_tell": 1}}, "rev-vdW-DF2 against r²SCAN+rVV10": {"on_each_member's_sign": {"agree": 3, "disagree": 0}, "on_each_pair's_order": {"agree": 2, "disagree": 0, "too_close_to_tell": 1}, "mean_difference": -30.0, "mean_absolute_difference_as_percent_of_the_mean_size": 2.8, "mean_absolute_difference_in_changes_between_members_as_percent_of_their_mean_size": 5.6}, "PBEsol against r²SCAN+rVV10": {"on_each_member's_sign": {"agree": 3, "disagree": 0}, "on_each_pair's_order": {"agree": 2, "disagree": 0, "too_close_to_tell": 1}, "mean_difference": -14.0, "mean_absolute_difference_as_percent_of_the_mean_size": 1.3, "mean_absolute_difference_in_changes_between_members_as_percent_of_their_mean_size": 5.6}}}, {"quantity": "the harmonic wavenumber of the mean N–H stretch of weakly hydrogen-bonded NH₂ on A and M, after the step, in cm⁻¹", "methods_and_checks": ["Plane-wave PAW DFT on slabs in VASP 6.6.1, with each method's force constants at its own minimum, for the atoms around the named group alone. In the quantity's name, M stands for an added group's central atom, A for one of the face's own atoms other than C, N, O or a chalcogen, and Hal for a halogen. A mean is over r²SCAN+rVV10's modes of that motion, by our code's assignment, whatever their phase or intensity, so neither it nor a highest mode need be where a member's band peaks. The other methods' modes are matched to those. Anharmonicity, which these values lack, lowers a stretch of H by about 4%, or more if it's hydrogen-bonded. Against 27 measured bands of groups on oxides and nitrides, mostly as powders or films, r²SCAN+rVV10's wavenumbers (with anharmonicity for stretches of H, and otherwise harmonic) are a median 1.5% off, or 27 cm⁻¹, with 11 too high. 25 are within 6%, and the worst is 9% off. Of 24 differences of 20 cm⁻¹ or more between like bands, 19 have the right sign, and their median error is 60%. 2 more measured bands couldn't be matched with a calculated one. 1 hadn't finished, and couldn't turn the verdict. That missed our marks, which were a median of 2.5%, nine in ten within 6%, four signs in five, and differences to 50%."], "members": [{"member": "Cl", "note": "Here it's the mean N–H stretch of weakly hydrogen-bonded NH₂ on Hf and Si.", "r²SCAN+rVV10": 3508.0, "rev-vdW-DF2": 3398.0, "PBEsol": 3391.0}, {"member": "NMe₂", "note": "Here it's the mean N–H stretch of weakly hydrogen-bonded NH₂ on Hf and Si.", "r²SCAN+rVV10": 3485.0, "rev-vdW-DF2": 3378.0, "PBEsol": 3390.0}, {"member": "OMe (monomer)", "note": "Here it's the mean N–H stretch of weakly hydrogen-bonded NH₂ on Hf and Si.", "r²SCAN+rVV10": 3537.0, "rev-vdW-DF2": 3428.0, "PBEsol": 3432.0}], "agreement": {"margin": 10.0, "all methods": {"on_each_member's_sign": {"agree": 3, "disagree": 0}, "on_each_pair's_order": {"agree": 2, "disagree": 0, "too_close_to_tell": 1}}, "rev-vdW-DF2 against r²SCAN+rVV10": {"on_each_member's_sign": {"agree": 3, "disagree": 0}, "on_each_pair's_order": {"agree": 3, "disagree": 0}, "mean_difference": -109.0, "mean_absolute_difference_as_percent_of_the_mean_size": 3.1, "mean_absolute_difference_in_changes_between_members_as_percent_of_their_mean_size": 5.8}, "PBEsol against r²SCAN+rVV10": {"on_each_member's_sign": {"agree": 3, "disagree": 0}, "on_each_pair's_order": {"agree": 2, "disagree": 0, "too_close_to_tell": 1}, "mean_difference": -106.0, "mean_absolute_difference_as_percent_of_the_mean_size": 3.0, "mean_absolute_difference_in_changes_between_members_as_percent_of_their_mean_size": 42.3}}}, {"quantity": "the harmonic wavenumber of the mean N–H stretch of hydrogen-bonded NH₂ on A and M, after the step, in cm⁻¹", "methods_and_checks": ["Plane-wave PAW DFT on slabs in VASP 6.6.1, with each method's force constants at its own minimum, for the atoms around the named group alone. In the quantity's name, M stands for an added group's central atom, A for one of the face's own atoms other than C, N, O or a chalcogen, and Hal for a halogen. A mean is over r²SCAN+rVV10's modes of that motion, by our code's assignment, whatever their phase or intensity, so neither it nor a highest mode need be where a member's band peaks. The other methods' modes are matched to those. Anharmonicity, which these values lack, lowers a stretch of H by about 4%, or more if it's hydrogen-bonded. Against 27 measured bands of groups on oxides and nitrides, mostly as powders or films, r²SCAN+rVV10's wavenumbers (with anharmonicity for stretches of H, and otherwise harmonic) are a median 1.5% off, or 27 cm⁻¹, with 11 too high. 25 are within 6%, and the worst is 9% off. Of 24 differences of 20 cm⁻¹ or more between like bands, 19 have the right sign, and their median error is 60%. 2 more measured bands couldn't be matched with a calculated one. 1 hadn't finished, and couldn't turn the verdict. That missed our marks, which were a median of 2.5%, nine in ten within 6%, four signs in five, and differences to 50%."], "members": [{"member": "Cl", "note": "Here it's the mean N–H stretch of hydrogen-bonded NH₂ on Hf and Si.", "r²SCAN+rVV10": 3409.0, "rev-vdW-DF2": 3297.0, "PBEsol": 3273.0}, {"member": "OMe (monomer)", "note": "Here it's the mean N–H stretch of hydrogen-bonded NH₂ on Hf and Si.", "r²SCAN+rVV10": 3433.0, "rev-vdW-DF2": 3321.0, "PBEsol": 3302.0}], "agreement": {"margin": 10.0, "all methods": {"on_each_member's_sign": {"agree": 2, "disagree": 0}, "on_each_pair's_order": {"agree": 1, "disagree": 0}}, "rev-vdW-DF2 against r²SCAN+rVV10": {"on_each_member's_sign": {"agree": 2, "disagree": 0}, "on_each_pair's_order": {"agree": 1, "disagree": 0}, "mean_difference": -112.0, "mean_absolute_difference_as_percent_of_the_mean_size": 3.3, "mean_absolute_difference_in_changes_between_members_as_percent_of_their_mean_size": 0.0}, "PBEsol against r²SCAN+rVV10": {"on_each_member's_sign": {"agree": 2, "disagree": 0}, "on_each_pair's_order": {"agree": 1, "disagree": 0}, "mean_difference": -134.0, "mean_absolute_difference_as_percent_of_the_mean_size": 3.9, "mean_absolute_difference_in_changes_between_members_as_percent_of_their_mean_size": 20.8}}}, {"quantity": "the harmonic wavenumber of the mean N–H stretch of hydrogen-bonded NH₂ on A, after the step, in cm⁻¹", "methods_and_checks": ["Plane-wave PAW DFT on slabs in VASP 6.6.1, with each method's force constants at its own minimum, for the atoms around the named group alone. In the quantity's name, M stands for an added group's central atom, A for one of the face's own atoms other than C, N, O or a chalcogen, and Hal for a halogen. A mean is over r²SCAN+rVV10's modes of that motion, by our code's assignment, whatever their phase or intensity, so neither it nor a highest mode need be where a member's band peaks. The other methods' modes are matched to those. Anharmonicity, which these values lack, lowers a stretch of H by about 4%, or more if it's hydrogen-bonded. Against 27 measured bands of groups on oxides and nitrides, mostly as powders or films, r²SCAN+rVV10's wavenumbers (with anharmonicity for stretches of H, and otherwise harmonic) are a median 1.5% off, or 27 cm⁻¹, with 11 too high. 25 are within 6%, and the worst is 9% off. Of 24 differences of 20 cm⁻¹ or more between like bands, 19 have the right sign, and their median error is 60%. 2 more measured bands couldn't be matched with a calculated one. 1 hadn't finished, and couldn't turn the verdict. That missed our marks, which were a median of 2.5%, nine in ten within 6%, four signs in five, and differences to 50%."], "members": [{"member": "NEtMe", "note": "Here it's the mean N–H stretch of hydrogen-bonded NH₂ on Si.", "r²SCAN+rVV10": 3474.0, "rev-vdW-DF2": 3355.0, "PBEsol": 3347.0}, {"member": "NMe₂", "note": "Here it's the mean N–H stretch of hydrogen-bonded NH₂ on Si.", "r²SCAN+rVV10": 3480.0, "rev-vdW-DF2": 3367.0, "PBEsol": 3342.0}], "agreement": {"margin": 10.0, "all methods": {"on_each_member's_sign": {"agree": 2, "disagree": 0}, "on_each_pair's_order": {"agree": 0, "disagree": 0, "too_close_to_tell": 1}}, "rev-vdW-DF2 against r²SCAN+rVV10": {"on_each_member's_sign": {"agree": 2, "disagree": 0}, "on_each_pair's_order": {"agree": 0, "disagree": 0, "too_close_to_tell": 1}, "mean_difference": -116.0, "mean_absolute_difference_as_percent_of_the_mean_size": 3.3, "mean_absolute_difference_in_changes_between_members_as_percent_of_their_mean_size": null}, "PBEsol against r²SCAN+rVV10": {"on_each_member's_sign": {"agree": 2, "disagree": 0}, "on_each_pair's_order": {"agree": 0, "disagree": 0, "too_close_to_tell": 1}, "mean_difference": -132.0, "mean_absolute_difference_as_percent_of_the_mean_size": 3.8, "mean_absolute_difference_in_changes_between_members_as_percent_of_their_mean_size": null}}}, {"quantity": "the harmonic wavenumber of the mean N–H stretch of weakly hydrogen-bonded NH on A and M, after the step, in cm⁻¹", "methods_and_checks": ["Plane-wave PAW DFT on slabs in VASP 6.6.1, with each method's force constants at its own minimum, for the atoms around the named group alone. In the quantity's name, M stands for an added group's central atom, A for one of the face's own atoms other than C, N, O or a chalcogen, and Hal for a halogen. A mean is over r²SCAN+rVV10's modes of that motion, by our code's assignment, whatever their phase or intensity, so neither it nor a highest mode need be where a member's band peaks. The other methods' modes are matched to those. Anharmonicity, which these values lack, lowers a stretch of H by about 4%, or more if it's hydrogen-bonded. Against 27 measured bands of groups on oxides and nitrides, mostly as powders or films, r²SCAN+rVV10's wavenumbers (with anharmonicity for stretches of H, and otherwise harmonic) are a median 1.5% off, or 27 cm⁻¹, with 11 too high. 25 are within 6%, and the worst is 9% off. Of 24 differences of 20 cm⁻¹ or more between like bands, 19 have the right sign, and their median error is 60%. 2 more measured bands couldn't be matched with a calculated one. 1 hadn't finished, and couldn't turn the verdict. That missed our marks, which were a median of 2.5%, nine in ten within 6%, four signs in five, and differences to 50%."], "members": [{"member": "NEtMe", "note": "Here it's the mean N–H stretch of weakly hydrogen-bonded NH on Hf and Si.", "r²SCAN+rVV10": 3514.0, "rev-vdW-DF2": 3402.0, "PBEsol": 3402.0}, {"member": "NMe₂", "note": "Here it's the mean N–H stretch of weakly hydrogen-bonded NH on Hf and Si.", "r²SCAN+rVV10": 3524.0, "rev-vdW-DF2": 3415.0, "PBEsol": 3414.0}], "agreement": {"margin": 10.0, "all methods": {"on_each_member's_sign": {"agree": 2, "disagree": 0}, "on_each_pair's_order": {"agree": 0, "disagree": 0, "too_close_to_tell": 1}}, "rev-vdW-DF2 against r²SCAN+rVV10": {"on_each_member's_sign": {"agree": 2, "disagree": 0}, "on_each_pair's_order": {"agree": 0, "disagree": 0, "too_close_to_tell": 1}, "mean_difference": -110.0, "mean_absolute_difference_as_percent_of_the_mean_size": 3.1, "mean_absolute_difference_in_changes_between_members_as_percent_of_their_mean_size": null}, "PBEsol against r²SCAN+rVV10": {"on_each_member's_sign": {"agree": 2, "disagree": 0}, "on_each_pair's_order": {"agree": 0, "disagree": 0, "too_close_to_tell": 1}, "mean_difference": -111.0, "mean_absolute_difference_as_percent_of_the_mean_size": 3.2, "mean_absolute_difference_in_changes_between_members_as_percent_of_their_mean_size": null}}}, {"quantity": "the harmonic wavenumber of the mean umbrella of CH₃ on N, after the step, in cm⁻¹", "methods_and_checks": ["Plane-wave PAW DFT on slabs in VASP 6.6.1, with each method's force constants at its own minimum, for the atoms around the named group alone. In the quantity's name, M stands for an added group's central atom, A for one of the face's own atoms other than C, N, O or a chalcogen, and Hal for a halogen. A mean is over r²SCAN+rVV10's modes of that motion, by our code's assignment, whatever their phase or intensity, so neither it nor a highest mode need be where a member's band peaks. The other methods' modes are matched to those. Anharmonicity, which these values lack, lowers a stretch of H by about 4%, or more if it's hydrogen-bonded. Against 27 measured bands of groups on oxides and nitrides, mostly as powders or films, r²SCAN+rVV10's wavenumbers (with anharmonicity for stretches of H, and otherwise harmonic) are a median 1.5% off, or 27 cm⁻¹, with 11 too high. 25 are within 6%, and the worst is 9% off. Of 24 differences of 20 cm⁻¹ or more between like bands, 19 have the right sign, and their median error is 60%. 2 more measured bands couldn't be matched with a calculated one. 1 hadn't finished, and couldn't turn the verdict. That missed our marks, which were a median of 2.5%, nine in ten within 6%, four signs in five, and differences to 50%."], "members": [{"member": "NEtMe", "r²SCAN+rVV10": 1431.0, "rev-vdW-DF2": 1393.0, "PBEsol": 1366.0}, {"member": "NMe₂", "r²SCAN+rVV10": 1430.0, "rev-vdW-DF2": 1391.0, "PBEsol": 1364.0}], "agreement": {"margin": 10.0, "all methods": {"on_each_member's_sign": {"agree": 2, "disagree": 0}, "on_each_pair's_order": {"agree": 0, "disagree": 0, "too_close_to_tell": 1}}, "rev-vdW-DF2 against r²SCAN+rVV10": {"on_each_member's_sign": {"agree": 2, "disagree": 0}, "on_each_pair's_order": {"agree": 0, "disagree": 0, "too_close_to_tell": 1}, "mean_difference": -38.5, "mean_absolute_difference_as_percent_of_the_mean_size": 2.7, "mean_absolute_difference_in_changes_between_members_as_percent_of_their_mean_size": null}, "PBEsol against r²SCAN+rVV10": {"on_each_member's_sign": {"agree": 2, "disagree": 0}, "on_each_pair's_order": {"agree": 0, "disagree": 0, "too_close_to_tell": 1}, "mean_difference": -65.5, "mean_absolute_difference_as_percent_of_the_mean_size": 4.6, "mean_absolute_difference_in_changes_between_members_as_percent_of_their_mean_size": null}}}]}